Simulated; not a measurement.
{"formula": "NiO2", "space_group": "P6_3mc", "property": "electronic permittivity and Born charges", "method": {"name": "HSE06 perturbation theory, with the ions held, on the structure from r²SCAN+U+rVV10 (U = 2.4 eV on Ni)", "program": "dft", "known_error": "In our tests of HSE06 on 19 crystals without moments, the electronic permittivity was typically 2% from the measured one, and at worst 35% too low."}, "notes": ["The indices and the reflectance, at normal incidence, hold well below the gap and above the vibrations, and the polarisability is by Clausius and Mossotti's relation. A single permittivity is a mean over directions, and the single index and the reflectance follow from the mean electronic permittivity. The principal indices are listed lowest first, and the birefringence is their spread.", "Tensors have x along a and y in the plane of a and b, and a Born tensor is that of the atom at its site's listed position, with a row for each direction of the field. An element's sites are numbered in the structure's order.", "The structure's stability wasn't tested in HSE06.", "The remaining notes are on the crystal's structure and ground state.", "In a compound of low-spin Fe, Co or Ni without moments, the gap in r²SCAN+U+rVV10 can be too wide as well as too narrow."], "values": {"electronic_permittivity": 8.92, "refractive_index": 2.99, "principal_refractive_indices": [1.859, 3.414, 3.414], "birefringence": 1.556, "reflectance_below_the_gap": 0.248, "electronic_polarisability_Å3_per_formula_unit": 5.01, "electronic_permittivity_tensor": [[11.7, 0, 0], [0, 11.7, 0], [0, 0, 3.45]], "born_charges_e": [{"site": "Ni", "mean": 3.51, "tensor": [[4.95, 0, 0], [0, 4.95, 0], [0, 0, 0.62]]}, {"site": "O1", "mean": -1.77, "tensor": [[-2.5, 0, 0], [0, -2.5, 0], [0, 0, -0.31]]}, {"site": "O2", "mean": -1.74, "tensor": [[-2.46, 0, 0], [0, -2.46, 0], [0, 0, -0.31]]}]}, "structure": {"cell": {"a": 2.77, "c": 8.703}, "sites": [["Ni", "2b", "1/3", "2/3", 0], ["O", "2a", 0, 0, 0.1085], ["O", "2b", "1/3", "2/3", 0.3916]], "relaxed_in": "r²SCAN+U+rVV10 (U = 2.4 eV on Ni)", "starting_structure": "a calculated one from the Alexandria database"}, "ground_state": {"method": "r²SCAN+U+rVV10", "program": "dft", "energy_above_hull_meV_per_atom": 155, "magnetic_order": "none"}, "run_times": {"this_property": ["HSE06 single point (6 atoms, 98 k-points): 9 s on 16 vCPUs (AMD EPYC).", "HSE06 DFPT permittivity and Born charges with their ground state (6 atoms, 98 k-points, further k-points of its own for the field's response): 19 s on 16 vCPUs (AMD EPYC).", "Together these used 7.5 vCPU-minutes."]}}